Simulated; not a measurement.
{"formula": "V4Al5", "space_group": "C2/m", "property": "magnetic moments under pressure", "method": {"name": "r²SCAN, from cells of slightly less and more volume with the shape and atoms relaxed, at 0 K", "program": "dft", "known_error": "In our tests of r²SCAN on three strongly magnetic metals, the net moment's fall with pressure was within 12% of the measured one in two of them, but three times too small in YFe₂, and in 29 crystals whose d ln m/d ln V was 1 or more, another meta-GGA found no magnetic order in half, and typically differed by a factor of two in the rest."}, "notes": ["r²SCAN can give V, Cr or Mn moments that are too large, or that the real metal lacks, and may then make it far too soft. In one test, on ten metals in which a third or more of the atoms were of those elements and had at least 1 μB, three bulk moduli were 24 to 43% below the measured ones, and the rest within 18%.", "The remaining notes are on the crystal's structure and ground state.", "r²SCAN can give a metal moments that are too large, or that the real one lacks, and can choose the wrong order.", "r²SCAN's large moments on V made several metals' volumes over 5% too large in our tests."], "caution": "The crystal's structure or ground state is in some doubt; see the notes after the results.", "structure": {"cell": {"a": 9.504, "b": 3.36, "c": 8.817, "beta": 109.51}, "sites": [["V", "4i", 0.0113, 0, 0.3366], ["V", "4i", 0.3475, 0, 0.7787], ["Al", "2a", 0, 0, 0], ["Al", "4i", 0.3306, 0, 0.1211], ["Al", "4i", 0.3318, 0, 0.4388]], "relaxed_in": "r²SCAN", "starting_structure": "a calculated one from the Alexandria database"}, "values": {"log_moment_slope_with_log_volume": 2.05, "hydrostatic_bulk_modulus_GPa": 117}, "ground_state": {"method": "r²SCAN", "program": "dft", "energy_above_hull_meV_per_atom": 68, "magnetic_order": "antiferromagnetic"}, "notes_on_the_results": {"notes": ["With 2% less and more volume (steps of 0.02 in ln V), and the shape and atoms relaxed, in the same magnetic order, the pressure changes by +2.44 and −2.24 GPa, which is a bulk modulus of 117 GPa. Each 1% of volume changes a by 0.39%, b by 0.31% and c by 0.31%, and the angles too.", "The integral of the spin density's size, which is 0.89 μB per atom, changes by −4.19% when squeezed and by +4.02% when stretched, so d ln m/d ln V is 2.05.", "The remaining notes are on the crystal's structure and ground state.", "Against the structure on which the magnetic orders were first compared, the lowest one's relaxation strains the crystal by up to 2.7% and shifts atoms by up to 0.08 Å."]}, "run_times": {"this_property": ["r²SCAN relaxation in a fixed cell, 7 runs (18 atoms, 360 k-points, spin-polarised): from 45 s (2 steps) to 68 s (4 steps) on 16 vCPUs (Intel Xeon), summing to 7.0 min."]}}